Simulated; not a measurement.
{"series": "Fluorite oxides with 2 Al on cation sites, 2 Sc on cation sites and 2 anion vacancies, in a cell of 32 formula units, stress-free", "what_changes": "the host", "about": "These values are gathered from the members' own records, and the series may have further members that aren't given here. A pair of members is compared in the methods that have both. The methods disagree on it if two put it in opposite orders, each by more than any stated margin, and it's otherwise too close to tell if one is within that margin. Signs are counted likewise. A percentage is null where the mean size is within the margin. Agreement between methods doesn't show that they're right.", "quantities": [{"quantity": "the monoclinic (P2₁/c) phase's energy over the polar phase's, in meV per formula unit"}, {"quantity": "the tetragonal (P4₂/nmc) phase's energy over the polar phase's, in meV per formula unit"}, {"quantity": "the polar phase's gap, in eV", "methods_and_checks": ["DFT, from structures that the learned potential PET-MAD proposed. Each semilocal functional has its own relaxations, and any other method is a single point on those of r²SCAN+rVV10. The gap counts a defect's level. The nearest checks against measurements follow. The HSE06 gap, against a film of Hf0.5Zr0.5O2: 6% too high on 1 value (mark 10%). This met our marks."], "members": [{"member": "Hf0.5Zr0.5O2", "note": "Its own record lists a doubt. Of two searches for the stress-free polar phase, before any neutral vacancy was added, the less distorted cell was kept, which lay 14% of the way to another phase or variant. The other, at 32%, was 4 meV per formula unit lower in r²SCAN+rVV10.", "r²SCAN+rVV10": 3.95, "r²SCAN": 4.03, "PBEsol": 3.51, "LDA": 3.47, "HSE06": 5.09}, {"member": "HfO2", "r²SCAN+rVV10": 4.6, "r²SCAN": 4.64, "PBEsol": 4.07, "LDA": 4.05, "HSE06": 5.74}, {"member": "ZrO2", "note": "The polar phase isn't kept in LDA. Its own record lists a doubt. Of two searches for the stress-free polar phase, before any neutral vacancy was added, the less distorted cell was kept, which lay 23% of the way to another phase or variant. The other, at 30%, was 5 meV per formula unit lower in r²SCAN+rVV10.", "r²SCAN+rVV10": 4.08, "r²SCAN": 4.14, "PBEsol": 3.64, "HSE06": 5.21}], "agreement": {"margin": 0.03, "all methods": {"on_each_member's_sign": {"agree": 3, "disagree": 0}, "on_each_pair's_order": {"agree": 3, "disagree": 0}}, "r²SCAN against r²SCAN+rVV10": {"on_each_member's_sign": {"agree": 3, "disagree": 0}, "on_each_pair's_order": {"agree": 3, "disagree": 0}, "mean_difference": 0.06, "mean_absolute_difference_as_percent_of_the_mean_size": 1.4, "mean_absolute_difference_in_changes_between_members_as_percent_of_their_mean_size": 6.2}, "PBEsol against r²SCAN+rVV10": {"on_each_member's_sign": {"agree": 3, "disagree": 0}, "on_each_pair's_order": {"agree": 3, "disagree": 0}, "mean_difference": -0.47, "mean_absolute_difference_as_percent_of_the_mean_size": 11.2, "mean_absolute_difference_in_changes_between_members_as_percent_of_their_mean_size": 13.8}, "HSE06 against r²SCAN+rVV10": {"on_each_member's_sign": {"agree": 3, "disagree": 0}, "on_each_pair's_order": {"agree": 3, "disagree": 0}, "mean_difference": 1.14, "mean_absolute_difference_as_percent_of_the_mean_size": 27.0, "mean_absolute_difference_in_changes_between_members_as_percent_of_their_mean_size": 1.5}, "LDA against r²SCAN+rVV10": {"on_each_member's_sign": {"agree": 2, "disagree": 0}, "on_each_pair's_order": {"agree": 1, "disagree": 0}, "mean_difference": -0.515, "mean_absolute_difference_as_percent_of_the_mean_size": 12.0, "mean_absolute_difference_in_changes_between_members_as_percent_of_their_mean_size": 10.8}}}, {"quantity": "the barrier to uniform reversal by the tetragonal structure, in meV per formula unit"}, {"quantity": "the barrier to uniform reversal across the cation planes, in meV per formula unit"}, {"quantity": "the barrier on the lowest free path found, in meV per formula unit"}, {"quantity": "the polarisation that reverses by the tetragonal structure, in μC/cm²", "methods_and_checks": ["DFT, from structures that the learned potential PET-MAD proposed. Each semilocal functional has its own relaxations, and any other method is a single point on those of r²SCAN+rVV10. The nearest checks against measurements follow, for r²SCAN+rVV10. The polarisation by the tetragonal route, against spontaneous ones inferred from Y-doped HfO2 films: 12% off on 3 values (mark 20%). This met our marks. That polarisation, against √3 times the remanent one of (111) HfO2 films with Ce, Y or Zr: 2.1 times as large on 5 values (mark 20%); the changes are 46% off; 2 of 2 go the right way. This missed our marks. A remanent value counts only the part of a film that is polar and switches."], "members": [{"member": "Hf0.5Zr0.5O2", "note": "Its own record lists a doubt. Of two searches for the stress-free polar phase, before any neutral vacancy was added, the less distorted cell was kept, which lay 14% of the way to another phase or variant. The other, at 32%, was 4 meV per formula unit lower in r²SCAN+rVV10.", "r²SCAN+rVV10": 43.4, "r²SCAN": 41.2, "PBEsol": 44.5, "LDA": 46.5}, {"member": "HfO2", "r²SCAN+rVV10": 41.4, "r²SCAN": 40.3, "PBEsol": 42.3, "LDA": 43.6}, {"member": "ZrO2", "note": "No value, as the reversed state relaxed to a structure nearer to the tetragonal phase."}], "agreement": {"margin": 0.3, "all methods": {"on_each_member's_sign": {"agree": 2, "disagree": 0}, "on_each_pair's_order": {"agree": 1, "disagree": 0}}, "r²SCAN against r²SCAN+rVV10": {"on_each_member's_sign": {"agree": 2, "disagree": 0}, "on_each_pair's_order": {"agree": 1, "disagree": 0}, "mean_difference": -1.65, "mean_absolute_difference_as_percent_of_the_mean_size": 3.9, "mean_absolute_difference_in_changes_between_members_as_percent_of_their_mean_size": 55.0}, "PBEsol against r²SCAN+rVV10": {"on_each_member's_sign": {"agree": 2, "disagree": 0}, "on_each_pair's_order": {"agree": 1, "disagree": 0}, "mean_difference": 1.0, "mean_absolute_difference_as_percent_of_the_mean_size": 2.4, "mean_absolute_difference_in_changes_between_members_as_percent_of_their_mean_size": 10.0}, "LDA against r²SCAN+rVV10": {"on_each_member's_sign": {"agree": 2, "disagree": 0}, "on_each_pair's_order": {"agree": 1, "disagree": 0}, "mean_difference": 2.65, "mean_absolute_difference_as_percent_of_the_mean_size": 6.3, "mean_absolute_difference_in_changes_between_members_as_percent_of_their_mean_size": 45.0}}}, {"quantity": "the polarisation that reverses across the cation planes, in μC/cm²", "methods_and_checks": ["DFT, from structures that the learned potential PET-MAD proposed. Each semilocal functional has its own relaxations, and any other method is a single point on those of r²SCAN+rVV10. The nearest checks against measurements follow, for r²SCAN+rVV10. The polarisation by the tetragonal route, against spontaneous ones inferred from Y-doped HfO2 films: 12% off on 3 values (mark 20%). This met our marks. That polarisation, against √3 times the remanent one of (111) HfO2 films with Ce, Y or Zr: 2.1 times as large on 5 values (mark 20%); the changes are 46% off; 2 of 2 go the right way. This missed our marks. A remanent value counts only the part of a film that is polar and switches."], "members": [{"member": "Hf0.5Zr0.5O2", "note": "Its own record lists a doubt. Of two searches for the stress-free polar phase, before any neutral vacancy was added, the less distorted cell was kept, which lay 14% of the way to another phase or variant. The other, at 32%, was 4 meV per formula unit lower in r²SCAN+rVV10.", "r²SCAN+rVV10": 74.0, "r²SCAN": 75.3, "PBEsol": 73.6, "LDA": 73.8}, {"member": "HfO2", "r²SCAN+rVV10": 77.3, "r²SCAN": 77.6, "PBEsol": 76.4, "LDA": 77.3}, {"member": "ZrO2", "note": "No value, as the reversed state relaxed to a structure nearer to the tetragonal phase."}], "agreement": {"margin": 0.3, "all methods": {"on_each_member's_sign": {"agree": 2, "disagree": 0}, "on_each_pair's_order": {"agree": 1, "disagree": 0}}, "r²SCAN against r²SCAN+rVV10": {"on_each_member's_sign": {"agree": 2, "disagree": 0}, "on_each_pair's_order": {"agree": 1, "disagree": 0}, "mean_difference": 0.8, "mean_absolute_difference_as_percent_of_the_mean_size": 1.1, "mean_absolute_difference_in_changes_between_members_as_percent_of_their_mean_size": 30.3}, "PBEsol against r²SCAN+rVV10": {"on_each_member's_sign": {"agree": 2, "disagree": 0}, "on_each_pair's_order": {"agree": 1, "disagree": 0}, "mean_difference": -0.65, "mean_absolute_difference_as_percent_of_the_mean_size": 0.9, "mean_absolute_difference_in_changes_between_members_as_percent_of_their_mean_size": 15.2}, "LDA against r²SCAN+rVV10": {"on_each_member's_sign": {"agree": 2, "disagree": 0}, "on_each_pair's_order": {"agree": 1, "disagree": 0}, "mean_difference": -0.1, "mean_absolute_difference_as_percent_of_the_mean_size": 0.1, "mean_absolute_difference_in_changes_between_members_as_percent_of_their_mean_size": 6.1}}}]}